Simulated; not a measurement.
{"material": "amorphous SiO₂/largely crystalline HfO₂ with an oxide layer of 50% Ag and 50% Mg", "family": "dipole layers between amorphous silica and largely crystalline hafnia", "design": {"dopant": "Mg", "codopant": "Ag", "share": 50}, "added_cations_1e14_per_cm2": {"Ag": 3.63, "Mg": 3.63}, "method": "Learned potentials made this structure. NEP89 quenched the two films, and PET-MAD relaxed them, and then, with every mass set to 25 u, melted the middle of the stack at 5000 K, held it at 3200 K for 4.5 ps, cooled it to 1400 K in 9 ps and then to 100 K, and relaxed it. r²SCAN at 500 eV (PAW, Γ point, dipole correction) then relaxed it for up to 12 steps, towards 0.12 eV/Å. Atoms tagged 0 stayed where the potentials put them, and those tagged 2 moved as one body. The undoped stacks' and crystalline oxides' values were calculated beforehand in the DFT code, with the same PAW files. A threshold shift is the vacuum step of a blank, which is the same stack with a layer of HfO₂, less this stack's.", "check_against_measurements": "This method missed its check: for six elements, differences between mean shifts were 0.32 V off, where 0.25 was allowed and predicting no change gives 0.44. That supports a large change's direction, and not its size. The other quantities are unchecked. No measured shift was compared for Ag.", "limits": "There is no silicon channel, gate metal or fixed charge, and the layer was put at the interface by hand. The potentials have no explicit long-range electrostatics. PET-MAD's energies favour large dipoles more than r²SCAN's do, so it probably exaggerates differences between layers. The slab's free faces can set its gap. The melt's height is fixed by an assumed volume for each oxide, which the added thickness mostly repeats.", "note": "This is one small glass. Its step scatters from glass to glass by 0.6 to 1.2 V, depending on the layer, so only the mean of many is a prediction. A state's shares are as the DFT code divides it among the atoms, and another division would give other shares.", "zero_of_the_shifts": "The blank only adds HfO₂ to HfO₂, which should shift nothing, yet its vacuum step lies 0.26 ± 0.05 V from that of the stack with no layer, for an unknown cause. So the zero of these shifts is unsure by about that much, and those from the blank were mostly more negative than the measured ones.", "threshold_shift_of_all_cells_V": {"mean": -0.776, "standard_error": 0.081, "cells": 123, "mean_from_the_stack_with_no_layer": -0.506}, "r2SCAN": {"vacuum_step_hafnia_less_silica_eV": -1.178, "slab_gap_eV": 2.713, "highest_filled_state_shares": {"O": 0.62, "Si": 0.01, "Hf": 0.01, "Mg": 0.01, "Ag": 0.34}, "lowest_empty_state_shares": {"O": 0.42, "Si": 0.01, "Hf": 0.04, "Mg": 0.03, "Ag": 0.49}, "threshold_shift_V": -0.414, "largest_force_left_eV_per_angstrom": 0.116, "dopants": {"Ag": {"effective_coordination_number": 2.29, "oxygen_bond_angstrom": 2.209, "share_of_its_oxygens_on_Si": 0.38, "share_of_its_oxygens_on_Hf": 0.62}, "Mg": {"effective_coordination_number": 3.5, "oxygen_bond_angstrom": 1.953, "share_of_its_oxygens_on_Si": 0.33, "share_of_its_oxygens_on_Hf": 0.67}}, "Si_O_Si_bridges": 46, "oxygens_on_one_Si": 4, "O_O_bonds": 0}, "structure_from_the_learned_potentials": {"cell_angstrom": [10.5, 10.5, 28.0], "elements": "O O O Si O O Si O O Si Si Si O O Si Si O Si O Si O Si Si Si O O Si O Si O O O Si Si O O Si O O Si O O Si O O O O O O O O O O Si O Si Si O O Si O O O O O O O O Si O O O O O O O Hf Hf Hf Hf Hf Hf O Hf O Hf O O O O Hf O Hf O O O Hf O O Hf O O O O O O Hf Hf O O O O Hf Hf O O O O O O O O O O Hf O O O O O Hf Hf Hf Hf O Hf O Hf O O O O O Hf Mg O Mg Ag O O O O Ag Ag Mg Ag O Mg", "tags": "10010000100000111011110111110010001010000100001011110011000110000111010121122221211111121222112222112211111121212121211121222121221122221212122111111111111111", "positions_angstrom": [[0.183, 10.461, 12.499], [1.394, 6.51, 7.302], [8.62, 4.161, 5.045], [0.59, 6.612, 10.937], [8.257, 10.079, 8.584], [5.277, 7.773, 5.516], [3.845, 8.242, 6.084], [9.301, 0.424, 6.483], [4.916, 8.318, 10.01], [4.896, 7.31, 8.795], [1.675, 0.043, 8.67], [8.517, 4.153, 8.173], [9.757, 8.275, 7.216], [2.667, 0.768, 7.633], [8.1, 10.34, 10.175], [7.083, 2.457, 10.978], [5.792, 2.261, 11.953], [6.628, 7.547, 6.37], [4.302, 5.962, 9.482], [3.362, 0.938, 10.886], [4.082, 1.847, 9.749], [6.058, 6.993, 12.577], [4.367, 3.67, 6.087], [5.434, 9.364, 11.098], [8.956, 9.23, 10.958], [9.861, 5.614, 11.516], [8.319, 5.188, 11.085], [0.613, 7.92, 11.856], [2.022, 5.938, 5.919], [6.277, 7.185, 7.937], [6.5, 10.261, 10.349], [3.202, 4.806, 5.953], [3.911, 0.792, 6.623], [8.727, 9.536, 7.134], [6.478, 2.72, 9.468], [3.847, 7.892, 7.688], [9.977, 9.073, 12.266], [3.892, 2.138, 5.664], [4.679, 3.568, 7.677], [0.535, 7.675, 8.022], [0.061, 2.708, 6.213], [7.881, 3.732, 11.624], [7.195, 4.681, 5.715], [7.486, 8.92, 6.302], [1.434, 8.998, 8.266], [0.747, 5.16, 5.202], [6.104, 6.733, 14.154], [3.81, 9.864, 5.842], [0.142, 6.994, 9.439], [8.268, 1.338, 10.833], [6.111, 8.586, 12.33], [3.113, 1.926, 12.151], [7.202, 4.192, 7.253], [10.064, 4.243, 5.864], [7.246, 6.249, 11.711], [3.701, 5.67, 10.969], [5.148, 2.332, 8.605], [7.341, 6.294, 5.654], [0.371, 0.977, 8.469], [4.365, 2.963, 12.375], [2.11, 0.201, 10.202], [2.702, 7.331, 5.33], [9.688, 4.899, 7.316], [8.979, 2.593, 8.289], [5.714, 4.137, 5.237], [2.082, 5.933, 11.024], [4.046, 4.153, 11.323], [8.29, 5.053, 9.485], [9.943, 1.676, 7.338], [4.549, 6.481, 12.116], [5.21, 1.019, 7.618], [4.217, 10.255, 11.579], [10.023, 0.847, 22.955], [10.013, 9.718, 19.307], [8.519, 1.776, 17.047], [1.274, 3.24, 20.939], [3.026, 4.657, 21.421], [1.274, 1.995, 22.527], [8.28, 7.239, 22.53], [2.94, 0.494, 17.608], [6.526, 4.658, 21.42], [8.294, 2.844, 18.844], [2.988, 1.816, 19.162], [8.368, 8.453, 18.769], [4.271, 9.437, 17.052], [1.25, 8.484, 18.893], [5.14, 6.696, 17.792], [8.285, 8.489, 20.948], [4.395, 1.687, 17.003], [1.276, 5.768, 21.14], [10.027, 9.904, 21.433], [1.277, 8.489, 20.947], [1.264, 3.088, 18.815], [9.665, 2.991, 14.218], [10.03, 8.536, 22.91], [3.025, 8.538, 22.903], [8.275, 1.992, 22.525], [3.023, 3.29, 22.896], [1.309, 9.663, 17.31], [6.556, 5.279, 17.416], [10.024, 3.288, 22.901], [4.774, 0.519, 21.137], [6.532, 4.342, 15.554], [3.4, 5.887, 15.55], [6.508, 9.177, 19.184], [7.95, 6.718, 17.799], [4.671, 8.44, 18.7], [3.248, 5.562, 17.522], [4.777, 5.772, 21.132], [1.274, 4.724, 17.315], [6.523, 3.289, 22.891], [3.004, 4.384, 19.265], [3.023, 9.906, 21.43], [8.066, 2.886, 15.429], [3.03, 6.095, 22.949], [6.601, 4.421, 19.217], [8.277, 0.516, 21.141], [10.041, 4.426, 19.276], [8.751, 9.366, 17.097], [10.165, 0.226, 15.388], [3.025, 0.849, 22.952], [4.741, 4.182, 17.32], [1.273, 0.517, 21.142], [4.772, 3.245, 20.937], [6.525, 9.906, 21.429], [10.217, 7.196, 18.844], [6.527, 6.095, 22.948], [6.787, 1.7, 14.778], [8.281, 3.24, 20.939], [8.278, 5.768, 21.137], [10.087, 0.485, 17.346], [4.798, 2.783, 18.819], [4.774, 1.995, 22.521], [4.778, 7.242, 22.527], [10.026, 6.094, 22.953], [10.027, 4.655, 21.425], [6.544, 1.878, 18.979], [1.277, 7.24, 22.532], [2.768, 7.219, 18.541], [6.528, 8.537, 22.901], [3.044, 9.686, 19.318], [4.776, 8.494, 20.945], [6.523, 0.849, 22.95], [9.861, 5.724, 17.577], [10.349, 1.215, 13.797], [10.085, 1.876, 19.037], [9.5, 8.848, 15.356], [5.195, 8.358, 15.397], [10.115, 6.892, 15.905], [9.193, 8.414, 13.518], [4.382, 3.46, 13.9], [8.448, 4.251, 17.219], [0.664, 3.94, 15.357], [1.555, 6.72, 14.936], [5.176, 2.478, 15.435], [9.382, 6.074, 13.909], [1.351, 1.79, 17.167], [4.934, 5.216, 14.574]]}, "structure_after_r2SCAN": {"cell_angstrom": [10.5, 10.5, 28.0], "elements": "O O O Si O O Si O O Si Si Si O O Si Si O Si O Si O Si Si Si O O Si O Si O O O Si Si O O Si O O Si O O Si O O O O O O O O O O Si O Si Si O O Si O O O O O O O O Si O O O O O O O Hf Hf Hf Hf Hf Hf O Hf O Hf O O O O Hf O Hf O O O Hf O O Hf O O O O O O Hf Hf O O O O Hf Hf O O O O O O O O O O Hf O O O O O Hf Hf Hf Hf O Hf O Hf O O O O O Hf Mg O Mg Ag O O O O Ag Ag Mg Ag O Mg", "tags": "10010000100000111011110111110010001010000100001011110011000110000111010121122221211111121222112222112211111121212121211121222121221122221212122111111111111111", "positions_angstrom": [[0.234, 10.485, 12.43], [1.394, 6.51, 7.302], [8.62, 4.161, 5.045], [0.62, 6.623, 10.923], [8.257, 10.079, 8.584], [5.277, 7.773, 5.516], [3.845, 8.242, 6.084], [9.301, 0.424, 6.483], [4.924, 8.347, 9.988], [4.896, 7.31, 8.795], [1.675, 0.043, 8.67], [8.517, 4.153, 8.173], [9.757, 8.275, 7.216], [2.667, 0.768, 7.633], [8.1, 10.354, 10.174], [7.107, 2.471, 10.966], [5.827, 2.25, 11.948], [6.628, 7.547, 6.37], [4.329, 5.959, 9.498], [3.378, 0.96, 10.9], [4.085, 1.877, 9.761], [6.125, 7.024, 12.545], [4.367, 3.67, 6.087], [5.45, 9.383, 11.08], [8.931, 9.243, 10.981], [9.902, 5.613, 11.518], [8.35, 5.205, 11.078], [0.616, 7.949, 11.806], [2.022, 5.938, 5.919], [6.277, 7.185, 7.937], [6.493, 10.301, 10.327], [3.202, 4.806, 5.953], [3.911, 0.792, 6.623], [8.727, 9.536, 7.134], [6.483, 2.734, 9.461], [3.847, 7.892, 7.688], [9.996, 9.104, 12.256], [3.892, 2.138, 5.664], [4.679, 3.568, 7.677], [0.535, 7.675, 8.022], [0.061, 2.708, 6.213], [7.895, 3.754, 11.618], [7.195, 4.681, 5.715], [7.486, 8.92, 6.302], [1.434, 8.998, 8.266], [0.747, 5.16, 5.202], [6.247, 6.73, 14.107], [3.81, 9.864, 5.842], [0.15, 6.976, 9.427], [8.287, 1.356, 10.811], [6.157, 8.616, 12.301], [3.16, 1.942, 12.188], [7.202, 4.192, 7.253], [10.064, 4.243, 5.864], [7.284, 6.291, 11.641], [3.739, 5.692, 10.997], [5.148, 2.332, 8.605], [7.341, 6.294, 5.654], [0.371, 0.977, 8.469], [4.427, 2.967, 12.418], [2.134, 0.226, 10.195], [2.702, 7.331, 5.33], [9.688, 4.899, 7.316], [8.979, 2.593, 8.289], [5.714, 4.137, 5.237], [2.119, 5.962, 11.036], [4.07, 4.183, 11.41], [8.321, 5.057, 9.48], [9.943, 1.676, 7.338], [4.604, 6.534, 12.101], [5.21, 1.019, 7.618], [4.228, 10.265, 11.581], [10.395, 0.841, 23.021], [10.387, 9.727, 19.365], [8.907, 1.807, 17.079], [1.646, 3.234, 21.005], [3.399, 4.652, 21.486], [1.646, 1.989, 22.593], [8.652, 7.234, 22.596], [3.31, 0.51, 17.661], [6.898, 4.653, 21.486], [8.665, 2.856, 18.898], [3.351, 1.823, 19.216], [8.741, 8.461, 18.83], [4.632, 9.434, 17.123], [1.623, 8.509, 18.959], [5.502, 6.707, 17.886], [8.657, 8.483, 21.013], [4.768, 1.697, 17.055], [1.648, 5.762, 21.206], [10.399, 9.898, 21.499], [1.65, 8.484, 21.013], [1.623, 3.082, 18.877], [9.972, 3.001, 14.248], [10.402, 8.53, 22.975], [3.397, 8.532, 22.969], [8.647, 1.987, 22.591], [3.396, 3.284, 22.961], [1.685, 9.672, 17.36], [6.901, 5.286, 17.487], [10.396, 3.283, 22.966], [5.147, 0.514, 21.202], [6.827, 4.351, 15.602], [3.758, 5.917, 15.667], [6.882, 9.176, 19.255], [8.3, 6.721, 17.893], [5.041, 8.456, 18.775], [3.612, 5.578, 17.64], [5.149, 5.766, 21.198], [1.624, 4.719, 17.392], [6.895, 3.283, 22.957], [3.361, 4.388, 19.344], [3.396, 9.9, 21.495], [8.399, 2.923, 15.48], [3.402, 6.089, 23.014], [6.966, 4.424, 19.287], [8.65, 0.51, 21.207], [10.383, 4.431, 19.329], [9.102, 9.38, 17.16], [10.523, 0.203, 15.411], [3.397, 0.844, 23.017], [5.092, 4.196, 17.416], [1.645, 0.512, 21.208], [5.145, 3.24, 21.002], [6.897, 9.901, 21.494], [10.601, 7.213, 18.861], [6.899, 6.09, 23.013], [7.154, 1.73, 14.78], [8.653, 3.234, 21.005], [8.65, 5.763, 21.202], [10.452, 0.486, 17.371], [5.169, 2.789, 18.889], [5.146, 1.99, 22.587], [5.15, 7.236, 22.592], [10.398, 6.088, 23.018], [10.399, 4.649, 21.49], [6.918, 1.891, 19.026], [1.649, 7.235, 22.597], [3.14, 7.239, 18.645], [6.9, 8.532, 22.966], [3.413, 9.711, 19.38], [5.148, 8.488, 21.01], [6.895, 0.843, 23.015], [10.201, 5.728, 17.637], [10.56, 1.195, 13.803], [10.454, 1.876, 19.082], [9.741, 8.856, 15.373], [5.427, 8.286, 15.463], [10.374, 6.898, 15.933], [9.292, 8.444, 13.553], [4.565, 3.425, 13.956], [8.774, 4.269, 17.266], [0.994, 3.844, 15.453], [1.87, 6.681, 15.25], [5.51, 2.441, 15.436], [9.877, 6.103, 13.866], [1.721, 1.814, 17.206], [5.217, 5.168, 14.642]]}, "run_times": ["melt and quench of 2 cells with the learned potential PET-MAD, 64 runs (158 atoms): 2,712 to 5,168 s each on 4 vCPUs (AMD EPYC, Intel Xeon).", "r²SCAN relaxation, 124 runs (158 atoms): 103 to 993 s each on 16 vCPUs (AMD EPYC, Intel Xeon).", "HSE06 single point, 3 runs (158 atoms): 887 to 1,082 s each on 16 vCPUs (Intel Xeon)."]}